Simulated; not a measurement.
{"formula": "KCdCo2Cl8", "space_group": "P-1", "property": "magnetic ground state among collinear orders", "method": {"name": "r²SCAN+U+rVV10 (U = 2.3 eV on Co)", "program": "dft", "known_error": "On oxides and halides with a U in our tests, it told rightly whether a magnet has a net moment or is an antiferromagnet in 158 of 184, missed measured ordered moments by 0.3 μB on average, and gave an order to 10 of 11 that really have none. Its competing phases and elements may have used any of our builds. Put on one zero, their energies agreed within 0.13 meV per atom in nine of ten, but about one magnetic run in fifty ended in another state."}, "notes": ["The moments are spins alone, and a site's is that within a sphere whose radius is about 0.4 of its atom's shortest bond.", "A label such as Cl3 counts that element's sites, in the structure's order.", "In our tests on five chlorides and bromides, the gap in r²SCAN with a U was up to 1.5 eV too narrow."], "caution": "Some of these results are doubtful; see the notes after them.", "structure": {"cell": {"a": 6.207, "b": 6.309, "c": 9.366, "alpha": 71.87, "beta": 73.12, "gamma": 60.63}, "sites": [["K", "1a", 0, 0, 0], ["Cd", "1h", 0.5, 0.5, 0.5], ["Co", "2i", 0.2485, 0.2411, 0.253], ["Cl", "2i", 0.1151, 0.7858, 0.6764], ["Cl", "2i", 0.2062, 0.5748, 0.319], ["Cl", "2i", 0.3453, 0.2971, 0.0026], ["Cl", "2i", 0.4313, 0.115, 0.6643]], "relaxed_in": "r²SCAN+U+rVV10 (U = 2.3 eV on Co)", "starting_structure": "a calculated one from the Alexandria database"}, "values": {"magnetic_order": "antiferromagnetic", "kind_of_order_is_decided_in_this_method": false, "net_moment_μB_per_formula_unit": 0.0, "site_moments_μB": {"Co": [2.67, -2.67], "Cl3": [0.19, -0.19], "Cl2": [0.08, -0.08], "Cl1": [0.08, -0.08], "Cl4": [0.08, -0.08]}, "list_of_orders": [{"order": "the ground state's order (spins opposed in none of the Co–Co pairs at 5.54 Å, all at 5.62 Å, none at 5.69 Å and all at 5.73 Å)", "energy_meV_per_magnetic_atom": -0.5}, {"order": "spins opposed in none of the Co–Co pairs at 5.54 Å, all at 5.62 Å, half at 5.69 Å and all at 5.73 Å", "energy_meV_per_magnetic_atom": -0.3}, {"order": "parallel spins", "energy_meV_per_magnetic_atom": 0}, {"order": "spins opposed in all of the Co–Co pairs at 5.54 Å, all at 5.62 Å, none at 5.69 Å and none at 5.73 Å", "energy_meV_per_magnetic_atom": 0.0}]}, "ground_state": {"method": "r²SCAN+U+rVV10", "program": "dft", "energy_above_hull_meV_per_atom": 99}, "notes_on_the_results": {"notes": ["By their coarse meshes of k-points, the list's energies can be several meV off.", "The lowest orders that were compared lie within 1 meV per magnetic atom of each other, so in this method the crystal would order only below about 10 K, if at all, unless other pairs of spins couple more strongly.", "The crystal's relaxation began in space group R-3 with 12 atoms in the primitive cell, and didn't keep that symmetry.", "The magnetic order is undecided, since the lowest states are too close to rank with confidence. One of them has a net moment of 7.0 μB per formula unit, and the values are for another. Spins are parallel out to 5.54 Å, and opposed in all of the Co–Co pairs at 5.62 Å and in none at 5.69 Å. The spins form (010) layers 2.6 to 2.8 Å apart, two up and two down.", "This is the lowest state found from 23 collinear starts. The list's distances and energies, per Co, are from rougher runs with fewer k-points, on the structure relaxed from parallel spins. With the full k-points, and relaxed only where that promised a gain, this state lies 0.5 meV per Co below parallel spins. Relaxing this order promised next to no gain, so its structure is the one to which the parallel start relaxed. The list leaves out further states, from +0.1 up.", "The electrons with a U may settle in several states, and this is the lowest that a search found in this cell. A run that starts from free atoms' orbitals, with high parallel spins, ends instead in a metal. That lies 4 meV per atom above the lowest state that a search of the orbitals finds, with both on a starting guess that a learned potential had relaxed and DFT hadn't."]}}